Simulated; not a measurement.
{"formula": "P2S3", "space_group": "Pmn2_1", "property": "electric field gradients and quadrupole couplings", "method": {"name": "r²SCAN+rVV10", "program": "dft", "known_error": "In our tests on 74 crystals, 83 quadrupole couplings of various elements lay typically 10% from the measured ones, and within 25% four times in five, though small ones can be far off."}, "notes": ["The gradients are for atoms at rest. Vzz is the tensor's principal value of largest size. A coupling is the size of eQVzz/h, for the isotope's tabulated quadrupole moment Q (Stone, IAEA, INDC(NDS)-0833, 2021). A site's number counts its element's sites in the structure's order.", "The remaining notes are on the crystal's structure and ground state.", "The gap in r²SCAN+rVV10 is typically 20 to 30% too narrow, by our tests."], "values": {"sites": {"P": {"Vzz_1e21_V_per_m2": -11.1, "asymmetry": 0.05}, "S1": {"Vzz_1e21_V_per_m2": -18.4, "asymmetry": 0.56, "Vzz_axis": "at 89° to its shortest bond (to P)", "isotope": "33S", "quadrupole_coupling_size_MHz": 30.9, "highest_NQR_line_MHz": 16.2}, "S2": {"Vzz_1e21_V_per_m2": -18.7, "asymmetry": 0.7, "Vzz_axis": "at 89° to its shortest bond (to P)", "isotope": "33S", "quadrupole_coupling_size_MHz": 31.4, "highest_NQR_line_MHz": 16.9}}}, "structure": {"cell": {"a": 10.699, "b": 5.223, "c": 4.431}, "sites": [["P", "4b", 0.1432, 0.111, 0], ["S", "2a", 0, 0.9267, 0.2609], ["S", "4b", 0.2206, 0.7659, 0.8168]], "relaxed_in": "r²SCAN+rVV10", "starting_structure": "a calculated one from the Alexandria database"}, "ground_state": {"method": "r²SCAN+rVV10", "program": "dft", "energy_above_hull_meV_per_atom": 43, "magnetic_order": "none"}, "notes_on_the_results": {"notes": ["By Löwdin's projections, S1's p orbital along the axis of Vzz holds 1.79 electrons, and the two across it 1.26 each on average; S2's p orbital along the axis of Vzz holds 1.80 electrons, and the two across it 1.27 each on average. These counts move charge from anions to cations, so they compare only between sites with like neighbours, and to about 0.03 electron. In our tests such counts followed large changes of a gradient, but not always those of about 10%.", "The remaining notes are on the crystal's structure and ground state.", "Another structure of this formula, one from the Materials Project in space group P2_1/c, made of separate P₄S₆ molecules, lies 33 meV per atom below the crystal."]}, "run_times": {"this_property": ["r²SCAN+rVV10 single point with electric field gradients (10 atoms, 168 k-points): 21 s on 4 vCPUs (AMD EPYC).", "r²SCAN+rVV10 single point (10 atoms, 168 k-points): 27 s on 4 vCPUs (AMD EPYC).", "Together these used 3.2 vCPU-minutes."]}}